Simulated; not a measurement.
{"formula": "AgMoO3F", "space_group": "P2_1/m", "property": "Seebeck coefficient against doping and temperature", "of": {"carriers": "electrons"}, "method": {"name": "Boltzmann equation at a constant relaxation time, on r²SCAN's bands with spin–orbit coupling", "program": "The DFT code and BoltzTraP2 26.3.1", "known_error": "In our only tests with gaps over 1 eV in r²SCAN, on three oxides and TiCoSb, whose gaps reach 2.2 eV, it fell short of all 14 measured coefficients, typically by a third."}, "notes": ["BoltzTraP2 interpolated the bands from 314 k-points that symmetry leaves distinct, and misses further points near the edges by about 1 meV.", "Each mass is that of one parabolic band with as many electrons and the same conductivity or Seebeck coefficient.", "The values without an axis are for grains of all orientations side by side. In so low a symmetry the axes are the conductivity's principal ones, which are found anew at each doping and temperature.", "While one sign of carrier conducts, the coefficient depends on how the relaxation time changes with energy, and not on its length. The second set of values has scattering in proportion to the density of states, which in doped crystals missed measurements by more, nearly always falling short, and sometimes had the wrong sign.", "Doping only moves the Fermi level in the static crystal's bands, which is crude at 10²¹ per cm³. Phonon drag and polarons are left out, and whether the crystal can be so doped or so heated isn't calculated.", "The remaining notes are on the crystal's structure and ground state.", "r²SCAN puts Cu's and Ag's filled d levels too high, so such a compound's gap is typically 0.8 to 1.5 eV too narrow, and can close."], "caution": "Some of these results are doubtful; see the notes after them.", "values": {"net_doping_per_cm3": [1e+18, 1e+19, 1e+20, 1e+21], "seebeck_coefficient_microvolt_per_K": {"300 K": [-627, -430, -246, -135], "600 K": [-773, -575, -379, -200], "900 K": [-820, -622, -424, -229]}, "seebeck_coefficient_with_scattering_by_density_of_states_microvolt_per_K": {"300 K": [-540, -343, -156, -13], "600 K": [-660, -462, -267, -94], "900 K": [-731, -533, -336, -148]}, "seebeck_coefficient_by_axis_microvolt_per_K": {"best conducting": {"300 K": [-616, -419, -232, -110], "600 K": [-754, -556, -361, -185], "900 K": [-809, -611, -413, -221]}, "second": {"300 K": [-666, -470, -289, -178], "600 K": [-807, -609, -412, -223], "900 K": [-835, -637, -439, -240]}, "third": {"300 K": [-590, -393, -205, -93], "600 K": [-735, -537, -343, -176], "900 K": [-804, -606, -409, -221]}}, "conductivity_over_relaxation_time_1e18_per_ohm_m_s": {"300 K": [0.015, 0.15, 1.4, 11], "600 K": [0.0098, 0.098, 0.96, 8.5], "900 K": [0.007, 0.07, 0.7, 6.4]}, "conductivity_over_relaxation_time_by_axis_1e18_per_ohm_m_s": {"best conducting": {"300 K": [0.029, 0.29, 2.8, 19], "600 K": [0.017, 0.17, 1.6, 14], "900 K": [0.011, 0.11, 1.1, 10]}, "second": {"300 K": [0.011, 0.11, 1.2, 12], "600 K": [0.011, 0.11, 1.1, 11], "900 K": [0.0088, 0.088, 0.88, 8.4]}, "third": {"300 K": [0.0032, 0.032, 0.29, 1.5], "600 K": [0.0015, 0.015, 0.14, 1.1], "900 K": [0.00095, 0.0095, 0.093, 0.82]}}, "fermi_level_above_the_conduction_band_bottom_eV": {"300 K": [-0.12, -0.06, 0.01, 0.1], "600 K": [-0.32, -0.2, -0.08, 0.05], "900 K": [-0.56, -0.38, -0.2, -0.01]}, "conductivity_mass_in_electron_masses": {"300 K": [1.9, 1.9, 2.0, 2.6], "600 K": [2.9, 2.9, 2.9, 3.3], "900 K": [4.0, 4.0, 4.0, 4.4]}, "seebeck_mass_in_electron_masses": {"300 K": [2.8, 2.8, 3.0, 5.3], "600 K": [4.3, 4.4, 4.4, 4.8], "900 K": [4.2, 4.2, 4.2, 4.1]}, "highest_power_factor_over_relaxation_time_1e10_W_per_m_K2_s": {"300 K": 20, "600 K": 34, "900 K": 34}, "doping_at_that_power_factor_per_cm3": {"300 K": 1e+21, "600 K": 1e+21, "900 K": 1e+21}, "seebeck_coefficient_at_that_power_factor_microvolt_per_K": {"300 K": -135, "600 K": -200, "900 K": -229}, "gap_of_these_bands_eV": 2.06}, "structure": {"cell": {"a": 6.751, "b": 3.692, "c": 7.683, "beta": 117.95}, "sites": [["Ag", "2e", 0.0843, 0.25, 0.1806], ["Mo", "2e", 0.4271, 0.25, 0.7841], ["O", "2e", 0.2874, 0.25, 0.5348], ["O", "2e", 0.5695, 0.25, 0.1394], ["O", "2e", 0.7096, 0.25, 0.8331], ["F", "2e", 0.1407, 0.25, 0.8147]], "relaxed_in": "r²SCAN", "starting_structure": "a guess, made by putting other elements into another crystal's structure, and relaxing or resizing it with learned potentials"}, "ground_state": {"method": "r²SCAN", "program": "dft", "energy_above_hull_meV_per_atom": 0, "magnetic_order": "none"}, "notes_on_the_results": {"notes": ["The bands have a gap of 2.06 eV, against a gap of 2.12 eV without spin–orbit coupling.", "Within 0.3 eV of their bottom, the conduction bands have minima at the zone-boundary point k = (0.5, 0, 0) (one valley), at the zone-boundary point k = (0.5, 0, −0.5) (one valley, 0.11 eV higher), at a point near k = (0.4, 0.33, −0.38) (2 valleys, 0.12 eV higher) and at a point near k = (0.5, 0.36, −0.5) (2 valleys, 0.23 eV higher). Here k is in the reciprocal axes of the conventional cell. Valleys with a barrier of under 15 meV between them count as one.", "The highest power factor is sought among the dopings of 10¹⁷ to 10²¹ per cm³ that give the coefficient the carriers' own sign, and leave the Fermi level within 0.5 eV of the gap. At 300, 600 and 900 K it is still rising at one of those limits.", "The remaining notes are on the crystal's structure and ground state.", "The crystal's relaxation moved far from the starting structure."]}, "run_times": {"this_property": ["r²SCAN+SOC single point with band energies, 2 runs (12 atoms, 54 k-points): 20 s (bands at 72 k-points) and 38 s (bands at 274 k-points) on 16 vCPUs (AMD EPYC).", "BoltzTraP2, band interpolation and Boltzmann transport (12 atoms, 12 bands, 314 irreducible k-points): 6 s on 4 vCPUs (AMD EPYC).", "BoltzTraP2, band interpolation and search for valleys (12 atoms, 12 bands, 314 irreducible k-points): 2 s on 4 vCPUs (AMD EPYC).", "Together these used 16 vCPU-minutes."]}}